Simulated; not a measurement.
{"reaction": "GeF4(C2H4) → GeF4 + C2H4", "what": "Loss of C2H4 from (ethylene)tetrafluorogermanium as a neutral molecule, in the gas", "ligands": {"C2H4": "ethylene"}, "about": "Each species is calculated as one uncharged molecule in vacuum, in its lowest form found, whatever its form in a real solid, liquid or vapour. Molecules are chosen to fill series, and some have never been made.", "series": ["Loss of C2H4 from MF4(C2H4) as a neutral molecule, in the gas", "Loss of L from GeF4L as a neutral molecule, in the gas"], "method": {"program": "The DFT code, in Gaussian basis sets, with all electrons and scalar relativity (X2C).", "structures": "Shapes, conformers and spins were searched with the learned potential OrbMol-v2. The lowest few of each spin were then relaxed in PBE0-D3(BJ), which also gave the harmonic vibrations. That used x2c-TZVPPall on C and H, and the energies' basis on other atoms.", "energies": "Single points on those structures, each with a search for lower electronic states, in x2c-TZVPPall (quadruple zeta from K on) with added diffuse functions, and with no counterpoise correction. Open shells are unrestricted, and so is a singlet where that lowers it. Each species has the spin that is lowest in ωB97M-V, which is the main method. ωB97M(2) is a double hybrid.", "CCSD(T)": "On restricted Hartree–Fock orbitals, in x2c-TZVPPall, plus MP2's change on going to x2c-QZVPPall with added diffuse functions. Hf to Hg instead have cc-pwCVTZ-PP and cc-pwCVQZ-PP, with core potentials. The valence is correlated, with any shells just under it, and the rest is frozen. It isn't extrapolated to a complete basis.", "thermal_terms": "An ideal gas at 1 bar, of rigid rotors with PBE0-D3(BJ)'s unscaled harmonic vibrations. The entropy of modes under about 100 cm⁻¹ is damped by Grimme's formula. Only one conformer counts, so entropies and free energies of floppy molecules are rough. All the methods share these terms, and the spin–orbit shift.", "charges_and_bond_orders": "Intrinsic charges and spin populations come from the DFT code's own form of intrinsic atomic orbitals, and bond orders are Wiberg–Mayer indices in similar orbitals.", "spin_orbit_coupling": "Only degenerate radicals' first-order lowering is counted, from their PBE0 orbitals, or for a free atom from the DFT code's built-in PBE atom."}, "check_against_measurements": "This reaction counts as unchecked, as the check had too few cases like it. On 25 measured binding enthalpies of neutral ligands (mostly CO on transition metals, and amines and ethers on group 13), ωB97M-V is off by a mean of 13 kJ/mol (12%), and misses the marks that were set beforehand.", "check_of_the_search": "Of 139 random reactions that were searched again, with 2.5 times the effort and other random starts, 0 of 263 species and 2 of 32 saddles came out over 4 kJ/mol lower. The largest fall in a barrier was 41 kJ/mol (13%). The reaction enthalpies moved by a mean of 0.1 kJ/mol (0.04%). That leaves out 1 whose repeat hadn't ended.", "products_less_reactants": {"enthalpy_at_298_K_kJ_per_mol": {"ωB97M-V": 9.7, "PBE0-D3(BJ)": 8.8, "r²SCAN-D4": 11.1, "ωB97M(2)": 7.8, "CCSD(T)": 7.5}, "agreement": "The 5 values agree on its sign. They span 4 kJ/mol, or 38% of ωB97M-V's.", "its_parts_kJ_per_mol": {"ωB97M-V electronic energy": 15.0, "spin–orbit shift": 0.0, "PBE0-D3(BJ) zero-point energy": -3.1, "heating to 298 K": -2.2}, "PBE0-D3(BJ)_entropy_at_298_K_J_per_mol_K": 100, "ωB97M-V_Gibbs_energy_at_1_bar_kJ_per_mol": {"298 K": -20, "500 K": -44, "700 K": -67}, "D3(BJ)_dispersion's_part_of_PBE0's_value_kJ_per_mol": 7.4}, "the_broken_bond_in_PBE0-D3(BJ)": {"ligand": "C2H4", "binds": "not bonded to the centre", "distances_Å": {"Ge–C": [3.421, 3.427]}, "sum_of_those_bonds'_orders": 0.0, "ligand's_intrinsic_charge_e": 0.02, "ligand's_Bader_charge_e": 0.04, "electronic_energy_to_part_the_unrelaxed_fragments_kJ_per_mol": 17, "their_relaxation_afterwards_kJ_per_mol": {"the rest": -2, "the ligand": 0}}, "ceilings_on_the_rate": {"method": "A rough ceiling, as no path was searched: the equilibrium constant, times the rate at which the two products would rejoin if every collision of hard spheres 5 Å across did so, and at most kT/h. A barrier to rejoining, a change of spin or the need to line up makes the real rate lower, perhaps by powers of ten. It's the forward rate alone, in the high-pressure limit, so a small molecule at a reactor's pressure can be far slower, and a surface far faster. The rates aren't checked against measurements, and an error of 10 kJ/mol changes one 8-fold at 300 °C. The methods share their entropies, whose error can be tenfold too, and isn't in the spread.", "200 °C": "In every method it's at the cap that kT/h sets, 10^13.0 per s, so the energies don't limit it.", "300 °C": "In every method it's at the cap that kT/h sets, 10^13.1 per s, so the energies don't limit it.", "400 °C": "In every method it's at the cap that kT/h sets, 10^13.1 per s, so the energies don't limit it."}, "species": [{"species": "GeF4(C2H4)", "name": "(ethylene)tetrafluorogermanium", "formula": "C2H4F4Ge", "spin": "singlet", "starts_relaxed": {"by the learned potential": 48, "by DFT, until clearly higher": 2}, "in_PBE0-D3(BJ)": {"bonds_to_the_centre": [{"ligand": "F", "count": 4, "distances_Å": {"Ge–F": 1.688}, "bond_order": 0.71, "relaxed_force_constant_N_per_m": 528, "ligand's_intrinsic_charge_e": -0.51}, {"ligand": "C2H4", "count": 1, "binds": "not bonded to the centre", "distances_Å": {"Ge–C": [3.421, 3.427]}, "sum_of_those_bonds'_orders": 0.0, "ligand's_intrinsic_charge_e": 0.02}], "angles_degrees": {"F–Ge–F": [107, 112]}, "centre's_charge_e": {"intrinsic": 2.03, "Bader": 2.73}, "dipole_moment_D": 0.98, "highest_filled_level_eV": -8.32, "orbital_gap_eV": 6.5, "zero_point_energy_kJ_per_mol": 163.0, "entropy_at_298_K_J_per_mol_K": 422, "strongest_harmonic_infrared_bands_[cm⁻¹,km/mol]": [[264, 141], [778, 132], [792, 190], [997, 116], [1468, 12]], "atoms_Å": "Ge 0.000 0.000 0.000; F 1.172 -0.799 -0.914; F 0.417 1.610 0.284; F -0.335 -0.818 1.437; F -1.422 0.008 -0.915; C 2.727 -0.690 1.957; C 3.046 0.501 1.473; H 2.904 -1.598 1.391; H 2.279 -0.805 2.936; H 2.872 1.410 2.037; H 3.497 0.614 0.494"}}, {"species": "GeF4", "name": "germanium tetrafluoride", "formula": "F4Ge", "spin": "singlet", "starts_relaxed": {"by the learned potential": 16, "by DFT, until clearly higher": 3}, "in_PBE0-D3(BJ)": {"bonds_to_the_centre": [{"ligand": "F", "count": 4, "distances_Å": {"Ge–F": 1.686}, "bond_order": 0.72, "relaxed_force_constant_N_per_m": 540, "ligand's_intrinsic_charge_e": -0.51}], "angles_degrees": {"F–Ge–F": [109]}, "centre's_charge_e": {"intrinsic": 2.05, "Bader": 2.73}, "dipole_moment_D": 0.0, "highest_filled_level_eV": -12.75, "orbital_gap_eV": 10.66, "zero_point_energy_kJ_per_mol": 25.7, "entropy_at_298_K_J_per_mol_K": 303, "strongest_harmonic_infrared_bands_[cm⁻¹,km/mol]": [[265, 124], [795, 334]], "atoms_Å": "Ge 0.000 0.000 0.000; F 1.228 -0.919 -0.701; F 0.504 1.603 0.133; F -0.352 -0.608 1.533; F -1.380 -0.076 -0.965"}}, {"species": "C2H4", "name": "ethylene", "formula": "C2H4", "smiles": "C=C", "spin": "singlet"}], "notes_on_the_results": {"remarks": ["In the lowest form found, C2H4 is only loosely held, over 1.3 times the sum of the covalent radii from the centre."]}, "run_times": ["search over shapes, conformers and spins, with the learned potential OrbMol-v2, 3 runs (5 to 11 atoms): 14 to 89 s each on 4 vCPUs (AMD EPYC).", "PBE0-D3(BJ) relaxations and vibrations, in the DFT code, 3 runs (5 to 11 atoms): 10 to 208 s each on 4 vCPUs (AMD EPYC).", "single points in four functionals, with PBE0's charges and bond orders, in the DFT code, 3 runs (5 to 11 atoms): 17 to 89 s each on 4 vCPUs (AMD EPYC).", "CCSD(T) in a triple-zeta basis, and MP2 in a quadruple-zeta one, in the DFT code (11 atoms): 92 s on 16 vCPUs (AMD EPYC).", "CCSD(T) in a triple-zeta basis, and MP2 in a quadruple-zeta one, in the DFT code (5 atoms): 12 s on 8 vCPUs (AMD EPYC).", "CCSD(T) in a triple-zeta basis, and MP2 in a quadruple-zeta one, in the DFT code (6 atoms): 5 s on 4 vCPUs (AMD EPYC).", "PBE0-D3(BJ) single points of the two unrelaxed fragments, in the DFT code (5 atoms): 7 s on 4 vCPUs (AMD EPYC)."]}